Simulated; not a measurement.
{"formula": "RbC4O2N2H3S", "space_group": "C2/m", "property": "spin–orbit splittings at the band edges", "method": {"name": "r²SCAN with spin–orbit coupling", "program": "dft", "known_error": "In our tests on 11 semiconductors with no atom heavier than tellurium, r²SCAN's split-off energies were typically 5% under the measured ones (in Carrier and Wei, arXiv:cond-mat/0403409), while its gaps are usually too narrow, and its spin splittings have had only one test against measurement (Sakano et al., arXiv:1205.3005)."}, "notes": ["The bands, and so the gap, were made self-consistent with spin–orbit coupling, with no atom moved.", "The crystal has an inversion, which with time reversal keeps every level twofold, so no band's spins are split.", "Coordinates of k are in the reciprocal axes of the conventional cell.", "The remaining notes are on the crystal's structure and ground state.", "The gap in r²SCAN is typically 20 to 30% too narrow, by our tests."], "structure": {"cell": {"a": 7.691, "b": 11.765, "c": 7.581, "beta": 100.38}, "sites": [["Rb", "4g", 0, 0.2501, 0], ["C", "4i", 0.1763, 0, 0.7187], ["C", "4i", 0.2737, 0, 0.3825], ["C", "8j", 0.2075, 0.1032, 0.6396], ["O", "8j", 0.197, 0.2003, 0.7077], ["N", "8j", 0.2447, 0.4025, 0.5295], ["H", "4i", 0.1381, 0, 0.8487], ["H", "8j", 0.2258, 0.3268, 0.5931], ["S", "4i", 0.3151, 0, 0.1709]], "relaxed_in": "r²SCAN", "starting_structure": "a measured one from the Crystallography Open Database"}, "values": {"r²SCAN_gap_without_the_coupling_eV": 3.24, "r²SCAN_gap_with_the_coupling_eV": 3.24, "valence_top_at": "zone-boundary point k = (0, 1, 0)", "conduction_bottom_at": "near k = (0, 0.33, 0)", "valence_spin_splitting_meV": 0, "valence_spin_splitting_coefficient_α_eV_Å": 0, "conduction_spin_splitting_meV": 0, "conduction_spin_splitting_coefficient_α_eV_Å": 0}, "ground_state": {"method": "r²SCAN", "program": "dft", "energy_above_hull_meV_per_atom": 78, "magnetic_order": "none"}, "notes_on_the_results": {"notes": ["Without the coupling, neither edge is a threefold level that lies clear of the other bands, so no split-off energy is given."]}, "run_times": {"this_property": ["r²SCAN+SOC single point with band energies (26 atoms, 30 k-points, with a search for the band edges over many further k-points): 19 s on 16 vCPUs (AMD EPYC)."]}}